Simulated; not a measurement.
{"material": "amorphous SiO₂/largely crystalline HfO₂ with an oxide layer of 50% Po and 50% Ta", "family": "dipole layers between amorphous silica and largely crystalline hafnia", "design": {"dopant": "Po", "codopant": "Ta", "share": 50}, "added_cations_1e14_per_cm2": {"Po": 3.63, "Ta": 3.63}, "method": "Learned potentials made this structure. NEP89 quenched the two films, and PET-MAD relaxed them, and then, with every mass set to 25 u, melted the middle of the stack at 5000 K, held it at 3200 K for 4.5 ps, cooled it to 1400 K in 9 ps and then to 100 K, and relaxed it. r²SCAN at 500 eV (PAW, Γ point, dipole correction) then relaxed it for up to 12 steps, towards 0.12 eV/Å. Atoms tagged 0 stayed where the potentials put them, and those tagged 2 moved as one body. The undoped stacks' and crystalline oxides' values were calculated beforehand in the DFT code, with the same PAW files. A threshold shift is the vacuum step of a blank, which is the same stack with a layer of HfO₂, less this stack's.", "check_against_measurements": "This method missed its check: for six elements, differences between mean shifts were 0.32 V off, where 0.25 was allowed and predicting no change gives 0.44. That supports a large change's direction, and not its size. The other quantities are unchecked. No measured shift was compared for Po.", "limits": "There is no silicon channel, gate metal or fixed charge, and the layer was put at the interface by hand. The potentials have no explicit long-range electrostatics. PET-MAD's energies favour large dipoles more than r²SCAN's do, so it probably exaggerates differences between layers. The slab's free faces can set its gap. The melt's height is fixed by an assumed volume for each oxide, which the added thickness mostly repeats.", "note": "This is one small glass. Its step scatters from glass to glass by 0.6 to 1.2 V, depending on the layer, so only the mean of many is a prediction. A state's shares are as the DFT code divides it among the atoms, and another division would give other shares.", "zero_of_the_shifts": "The blank only adds HfO₂ to HfO₂, which should shift nothing, yet its vacuum step lies 0.26 ± 0.05 V from that of the stack with no layer, for an unknown cause. So the zero of these shifts is unsure by about that much, and those from the blank were mostly more negative than the measured ones.", "threshold_shift_of_all_cells_V": {"mean": -0.796, "standard_error": 0.076, "cells": 125, "mean_from_the_stack_with_no_layer": -0.512}, "r2SCAN": {"vacuum_step_hafnia_less_silica_eV": -1.425, "slab_gap_eV": 3.611, "highest_filled_state_shares": {"O": 0.93, "Si": 0.01, "Hf": 0.03, "Ta": 0.01, "Po": 0.02}, "lowest_empty_state_shares": {"O": 0.43, "Si": 0.01, "Hf": 0.04, "Ta": 0.15, "Po": 0.37}, "threshold_shift_V": 0.658, "largest_force_left_eV_per_angstrom": 0.292, "dopants": {"Po": {"effective_coordination_number": 3.72, "oxygen_bond_angstrom": 2.091, "share_of_its_oxygens_on_Si": 0.46, "share_of_its_oxygens_on_Hf": 0.15}, "Ta": {"effective_coordination_number": 4.48, "oxygen_bond_angstrom": 1.913, "share_of_its_oxygens_on_Si": 0.18, "share_of_its_oxygens_on_Hf": 0.53}}, "Si_O_Si_bridges": 43, "oxygens_on_one_Si": 11, "O_O_bonds": 0}, "structure_from_the_learned_potentials": {"cell_angstrom": [10.5, 10.5, 30.0], "elements": "O Si Si O O Si Si O O Si O O O O O O Si Si O O O O O Si O O O O O Si O O Si Si Si O O O O O Si O Si O O Si O Si O O O O O O Si Si Si O Si O Si O O O O O Si Si Si O O O O O Hf O O O O O Hf O Hf O Hf O O O O Hf O O O O O Hf O Hf Hf O Hf O O Hf Hf O O O O Hf O O Hf O O Hf Hf O Hf Hf O Hf Hf O O O Hf O O O O Hf O Hf O O Hf Hf O O O O O O Ta Ta O O Po Po O O O O O O Po Ta O O Po O Ta O O O O O O O", "tags": "10001001011011011111001100001111101001110010110010011001110010110010011122221221212122121122222112222121121211221221121211111121211221122211111111111111111111111111111111", "positions_angstrom": [[1.456, 2.703, 11.124], [0.858, 0.258, 6.839], [0.683, 7.931, 6.491], [0.767, 7.976, 8.121], [6.572, 5.708, 11.561], [5.648, 7.048, 6.746], [1.409, 3.101, 6.904], [2.658, 7.374, 12.654], [6.904, 7.275, 5.693], [0.608, 9.507, 16.549], [9.743, 9.658, 12.762], [8.52, 2.298, 8.366], [3.473, 2.09, 12.75], [5.288, 0.478, 11.752], [2.857, 6.079, 8.211], [0.646, 9.559, 14.921], [1.559, 7.493, 11.461], [4.504, 1.884, 11.506], [9.002, 5.364, 12.08], [1.864, 8.753, 10.457], [10.346, 3.455, 6.646], [1.143, 9.414, 5.957], [0.446, 0.538, 17.047], [9.045, 9.228, 11.381], [4.306, 6.373, 6.09], [8.108, 4.556, 7.145], [7.948, 8.412, 7.778], [8.141, 2.042, 5.893], [7.888, 10.384, 11.429], [7.689, 2.626, 9.76], [1.33, 0.674, 12.908], [1.64, 6.171, 10.514], [4.157, 6.812, 12.387], [8.178, 8.204, 6.157], [6.488, 0.14, 10.716], [1.36, 10.481, 8.362], [1.685, 6.778, 5.963], [3.637, 1.791, 10.121], [6.21, 9.379, 9.746], [0.151, 7.432, 12.213], [8.206, 0.493, 6.447], [6.148, 6.028, 7.894], [5.814, 4.536, 12.406], [6.993, 0.261, 7.542], [9.31, 3.939, 14.415], [0.1, 0.047, 13.768], [1.627, 2.932, 8.491], [8.802, 3.104, 6.97], [9.962, 9.384, 10.03], [5.395, 8.51, 7.475], [6.852, 3.969, 9.396], [6.572, 1.461, 9.821], [4.162, 6.717, 10.705], [9.749, 0.4, 6.961], [2.838, 5.842, 6.617], [2.472, 2.909, 9.869], [8.039, 6.268, 11.112], [8.291, 6.04, 9.517], [6.639, 9.308, 8.21], [1.596, 1.596, 6.271], [1.852, 2.167, 12.614], [2.412, 4.269, 6.331], [5.011, 7.702, 13.501], [5.473, 3.179, 11.588], [9.667, 7.594, 5.968], [8.064, 9.692, 5.452], [3.065, 5.85, 9.804], [0.899, 9.18, 9.212], [7.376, 5.182, 8.462], [8.489, 2.755, 11.156], [1.275, 3.266, 13.646], [3.329, 4.279, 9.991], [4.558, 6.561, 22.737], [4.228, 8.31, 24.548], [3.079, 10.061, 24.122], [7.037, 4.811, 24.501], [5.968, 4.88, 20.868], [9.481, 8.314, 24.545], [7.079, 10.064, 22.542], [1.745, 4.99, 15.509], [0.416, 1.311, 23.015], [8.318, 1.271, 17.31], [5.672, 4.81, 23.023], [8.473, 1.367, 20.586], [3.082, 3.06, 24.119], [1.784, 4.816, 24.498], [3.257, 4.827, 20.635], [7.085, 6.555, 22.54], [0.629, 6.682, 18.928], [7.387, 10.132, 20.452], [4.555, 3.061, 22.729], [4.554, 10.064, 22.737], [9.807, 6.564, 22.732], [1.783, 1.311, 24.488], [9.48, 4.816, 24.548], [4.795, 8.582, 18.919], [6.173, 10.219, 18.7], [8.335, 6.561, 24.125], [5.67, 1.313, 23.026], [9.478, 1.307, 24.543], [8.334, 3.062, 24.13], [6.769, 1.385, 15.038], [1.83, 3.065, 22.535], [2.084, 2.982, 20.412], [4.667, 4.678, 19.09], [7.086, 3.061, 22.543], [8.858, 3.094, 18.881], [9.806, 3.065, 22.74], [0.688, 1.324, 20.797], [9.936, 1.227, 18.908], [9.8, 10.061, 22.727], [7.039, 8.311, 24.494], [10.084, 4.646, 19.044], [1.83, 10.058, 22.534], [1.834, 6.56, 22.535], [7.474, 3.164, 20.408], [7.115, 6.621, 20.334], [4.224, 1.315, 24.547], [2.153, 10.033, 20.44], [3.082, 6.56, 24.123], [0.686, 4.761, 20.813], [4.698, 1.387, 19.276], [2.057, 6.483, 20.428], [3.221, 8.118, 20.196], [5.55, 6.609, 18.926], [5.898, 8.474, 20.734], [0.421, 4.815, 23.02], [0.731, 8.216, 20.968], [1.787, 8.313, 24.492], [8.782, 9.993, 19.011], [0.732, 9.884, 19.122], [8.334, 10.06, 24.124], [7.036, 1.315, 24.502], [9.896, 8.345, 19.338], [8.461, 5.087, 20.298], [4.227, 4.807, 24.542], [0.42, 8.314, 23.017], [5.668, 8.312, 23.023], [4.839, 4.378, 16.996], [5.938, 1.216, 20.902], [6.026, 3.079, 19.079], [0.815, 3.002, 18.797], [5.157, 1.416, 17.093], [8.252, 7.025, 18.323], [4.978, 7.465, 15.455], [1.719, 6.317, 17.005], [1.7, 8.25, 16.851], [6.649, 4.05, 13.705], [0.793, 3.127, 15.68], [8.167, 2.519, 13.413], [9.158, 6.882, 14.923], [0.017, 5.234, 17.141], [2.9, 5.863, 18.366], [8.184, 7.847, 11.402], [3.234, 1.302, 20.776], [4.43, 5.271, 12.877], [4.632, 2.908, 15.71], [6.891, 0.466, 16.659], [2.69, 2.311, 15.986], [7.444, 9.171, 16.084], [10.28, 5.785, 13.576], [4.863, 8.745, 16.781], [8.255, 7.522, 16.464], [3.476, 6.578, 15.844], [9.778, 1.301, 14.397], [3.492, 2.97, 18.915], [9.829, 8.567, 17.073], [6.571, 6.618, 15.968], [8.426, 8.196, 20.724], [3.565, 10.202, 18.907]]}, "structure_after_r2SCAN": {"cell_angstrom": [10.5, 10.5, 30.0], "elements": "O Si Si O O Si Si O O Si O O O O O O Si Si O O O O O Si O O O O O Si O O Si Si Si O O O O O Si O Si O O Si O Si O O O O O O Si Si Si O Si O Si O O O O O Si Si Si O O O O O Hf O O O O O Hf O Hf O Hf O O O O Hf O O O O O Hf O Hf Hf O Hf O O Hf Hf O O O O Hf O O Hf O O Hf Hf O Hf Hf O Hf Hf O O O Hf O O O O Hf O Hf O O Hf Hf O O O O O O Ta Ta O O Po Po O O O O O O Po Ta O O Po O Ta O O O O O O O", "tags": "10001001011011011111001100001111101001110010110010011001110010110010011122221221212122121122222112222121121211221221121211111121211221122211111111111111111111111111111111", "positions_angstrom": [[1.548, 2.862, 11.036], [0.858, 0.258, 6.839], [0.683, 7.931, 6.491], [0.767, 7.976, 8.121], [6.703, 5.652, 11.543], [5.648, 7.048, 6.746], [1.409, 3.101, 6.904], [2.897, 7.511, 12.54], [6.904, 7.275, 5.693], [0.83, 9.715, 16.507], [9.773, 9.544, 12.864], [8.52, 2.298, 8.366], [3.477, 2.036, 12.682], [5.323, 0.45, 11.751], [2.857, 6.079, 8.211], [0.971, 9.951, 14.863], [1.726, 7.52, 11.417], [4.545, 1.85, 11.464], [9.216, 5.311, 11.836], [1.952, 8.741, 10.367], [10.346, 3.455, 6.646], [1.143, 9.414, 5.957], [0.489, 0.863, 16.841], [9.107, 9.19, 11.442], [4.306, 6.373, 6.09], [8.108, 4.556, 7.145], [7.948, 8.412, 7.778], [8.141, 2.042, 5.893], [7.932, 10.339, 11.489], [7.711, 2.63, 9.75], [1.223, 0.712, 12.565], [1.837, 6.117, 10.586], [4.349, 6.877, 12.212], [8.178, 8.204, 6.157], [6.548, 0.107, 10.748], [1.36, 10.481, 8.362], [1.685, 6.778, 5.963], [3.687, 1.767, 10.072], [6.26, 9.365, 9.759], [0.336, 7.423, 12.176], [8.206, 0.493, 6.447], [6.148, 6.028, 7.894], [5.863, 4.529, 12.372], [6.993, 0.261, 7.542], [9.37, 4.023, 14.246], [0.163, 0.119, 13.656], [1.627, 2.932, 8.491], [8.802, 3.104, 6.97], [10.009, 9.391, 10.086], [5.395, 8.51, 7.475], [6.852, 3.969, 9.396], [6.63, 1.437, 9.863], [4.343, 6.726, 10.548], [9.749, 0.4, 6.961], [2.838, 5.842, 6.617], [2.576, 2.936, 9.79], [8.141, 6.239, 11.052], [8.318, 6.064, 9.447], [6.639, 9.308, 8.21], [1.596, 1.596, 6.271], [1.864, 2.179, 12.468], [2.412, 4.269, 6.331], [5.346, 7.766, 13.178], [5.509, 3.148, 11.588], [9.667, 7.594, 5.968], [8.064, 9.692, 5.452], [3.2, 5.828, 9.759], [0.899, 9.18, 9.212], [7.376, 5.182, 8.462], [8.556, 2.745, 11.111], [1.294, 3.223, 13.542], [3.509, 4.256, 9.86], [4.662, 6.686, 22.228], [4.332, 8.436, 24.039], [3.183, 10.186, 23.613], [7.14, 4.936, 23.993], [6.079, 5.002, 20.365], [9.585, 8.439, 24.036], [7.183, 10.19, 22.034], [2.123, 4.892, 15.32], [0.519, 1.436, 22.507], [8.254, 1.159, 16.968], [5.776, 4.936, 22.515], [8.548, 1.614, 20.107], [3.186, 3.186, 23.611], [1.888, 4.942, 23.989], [3.384, 4.908, 20.188], [7.189, 6.68, 22.032], [0.861, 6.762, 18.465], [7.587, 10.267, 20.008], [4.659, 3.186, 22.22], [4.658, 10.189, 22.229], [9.91, 6.69, 22.223], [1.887, 1.436, 23.979], [9.584, 4.942, 24.04], [4.954, 8.657, 18.537], [6.391, 10.211, 18.302], [8.439, 6.687, 23.616], [5.774, 1.439, 22.518], [9.582, 1.432, 24.035], [8.437, 3.188, 23.621], [6.778, 1.289, 14.63], [1.934, 3.19, 22.027], [2.183, 3.134, 19.89], [4.805, 4.807, 18.599], [7.189, 3.187, 22.035], [8.869, 3.37, 18.272], [9.91, 3.19, 22.231], [0.796, 1.344, 20.097], [9.902, 1.59, 18.423], [9.904, 10.187, 22.218], [7.143, 8.436, 23.985], [10.119, 4.939, 18.547], [1.934, 10.184, 22.026], [1.938, 6.686, 22.027], [7.546, 3.353, 19.922], [7.268, 6.739, 19.881], [4.328, 1.441, 24.039], [2.251, 10.149, 19.871], [3.186, 6.686, 23.614], [0.792, 4.909, 20.309], [4.809, 1.511, 18.827], [2.257, 6.587, 19.969], [3.387, 8.253, 19.828], [5.774, 6.737, 18.431], [6.039, 8.571, 20.299], [0.525, 4.941, 22.512], [0.85, 8.445, 20.44], [1.89, 8.438, 23.983], [9.226, 10.191, 18.811], [1.21, 9.563, 18.204], [8.437, 10.186, 23.615], [7.14, 1.441, 23.994], [10.041, 8.39, 18.855], [8.6, 5.192, 19.956], [4.33, 4.932, 24.034], [0.523, 8.44, 22.508], [5.772, 8.438, 22.515], [4.959, 4.43, 16.546], [6.051, 1.308, 20.415], [6.118, 3.185, 18.596], [0.879, 3.306, 18.262], [5.24, 1.428, 16.7], [8.595, 6.947, 17.953], [5.325, 7.601, 15.125], [1.957, 6.386, 16.595], [1.795, 8.18, 16.24], [6.629, 4.047, 13.701], [0.995, 3.148, 15.598], [8.239, 2.555, 13.307], [9.36, 6.941, 14.47], [0.109, 5.483, 16.605], [3.181, 6.103, 18.011], [8.272, 7.796, 11.424], [3.307, 1.427, 20.278], [4.49, 5.33, 12.749], [4.694, 2.916, 15.354], [6.877, 0.319, 16.227], [2.786, 2.233, 15.782], [7.623, 9.102, 15.566], [10.474, 5.663, 13.346], [5.178, 9.006, 16.359], [8.542, 7.511, 16.043], [3.832, 6.727, 15.509], [9.774, 1.357, 14.21], [3.592, 3.101, 18.442], [9.93, 8.752, 16.69], [6.835, 6.625, 15.678], [8.539, 8.306, 20.232], [3.752, 10.296, 18.456]]}, "run_times": ["melt and quench of 2 cells with the learned potential PET-MAD, 64 runs (170 atoms): 2,126 to 9,686 s each on 4 vCPUs (AMD EPYC, Intel Xeon).", "r²SCAN relaxation, 126 runs (170 atoms): 477 to 2,727 s each on 16 vCPUs (AMD EPYC, Intel Xeon).", "HSE06 single point, 4 runs (170 atoms): 732 to 1,342 s each on 16 vCPUs (AMD EPYC, Intel Xeon)."]}